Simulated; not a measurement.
{"formula": "Cu2HgSiTe2Se2", "space_group": "C2", "property": "point defect", "of": {"defect": "Hg vacancy"}, "method": {"name": "HSE06 supercell at one k-point, with the atoms held where r²SCAN+rVV10 left them after a search in PBEsol, and corrected for its size", "program": "VASP 6.6.1, with our DFT code for the band gap and the permittivities, and pydefect 0.10.1 for the correction"}, "notes": ["At a charge of 0 or above, the vacancy's holes can bond the anions around it in many ways. So further starting structures brought those anions together, or moved one towards the empty site. The most promising new structures, if any, were also relaxed in r²SCAN+rVV10, and count where it finds them clearly lower. A still lower one isn't ruled out.", "The remaining notes are on the crystal's structure and ground state.", "r²SCAN+rVV10 puts Cu's and Ag's filled d levels too high, so such a compound's gap is typically 0.6 to 1.1 eV too narrow, and can close."], "caution": "Some of these results are doubtful; see the notes after them.", "values": {"host_band_gap_eV": 0.84}, "structure": {"cell": {"a": 12.661, "b": 5.932, "c": 5.909, "beta": 116.7}, "sites": [["Cu", "4c", 0.2499, 0, 0.2774], ["Hg", "2a", 0, 0.507, 0], ["Si", "2b", 0, 0.0332, 0.5], ["Te", "4c", 0.1391, 0.7859, 0.8607], ["Se", "4c", 0.1297, 0.2366, 0.4011]], "relaxed_in": "r²SCAN+rVV10", "starting_structure": "a calculated one from the Open Quantum Materials Database"}, "ground_state": {"method": "r²SCAN+rVV10", "program": "our DFT code", "energy_above_hull_meV_per_atom": 31, "magnetic_order": "none"}, "notes_on_the_results": {"notes": ["Charges from +2 to −2 were calculated, in a supercell of 48 atoms whose images lie 11.0 Å apart. There, at one mean-value k-point, away from Γ, VASP relaxed 18 defect structures with PBEsol, and then, with r²SCAN+rVV10, the best at each charge that the defect held. A relaxation stops, often at its first step in the second functional, once it is predicted to gain under 4 meV more in the first or 8 meV in the second, and that gain is counted. One that runs out of steps may have up to 50 meV left. The size correction (after Kumagai and Oba) uses a static permittivity of 12.4 to 15.8 by axis, from our DFT code's perturbation theory with r²SCAN. That functional gives this crystal a direct gap of only 0.25 eV, so the permittivity is a rough one, from a coarse k-mesh that avoids the points of high symmetry.", "VASP then ran HSE06 on four of the defect's structures and on the perfect cell, with the atoms held. Those are the states that were stable in r²SCAN or might become so, and the hybrid hasn't tested any other charge. The valence-band top is the perfect cell's highest level, moved by r²SCAN's step from its k-point to the true top, and the gap of 0.8 eV is HSE06's by our DFT code. These values leave out spin–orbit coupling, which narrows the ground state's gap by 0.06 eV.", "A carrier is widely spread in the hybrid. In so small a cell its exchange with itself and the size correction then make its level too deep, so that isn't settled. In our tests such acceptors came out 0.15 to 0.35 eV deeper than measured.", "As the Fermi level rises through the gap, the defect's charge goes from 0 to −1, then −2. (0/−1) isn't settled, and came out 0.02 eV above the valence-band top and 0.81 eV below the conduction-band bottom. (−1/−2) isn't settled, and came out 0.35 eV above the valence-band top and 0.49 eV below the conduction-band bottom. No positive state was found to be stable in the gap.", "Counting from the valence-band top, the study from r²SCAN+rVV10's energies, in the same gap, has (0/−1) not settled; (−1/−2) at 0.12 eV.", "At a charge of −2, its 2 nearest Se (at first 2.72 Å away) move about 0.2 Å inwards, and its 2 nearest Te (at first 2.80 Å away) move about 0.3 Å inwards. At a charge of −1, with one unpaired electron and 35% of the atoms' spin on two Te, its 2 nearest Se (at first 2.72 Å away) move about 0.2 Å inwards, and its 2 nearest Te (at first 2.80 Å away) move about 0.35 Å inwards. At a charge of 0, its 2 nearest Se (at first 2.72 Å away) move about 0.2 Å inwards, and its 2 nearest Te (at first 2.80 Å away) move about 0.4 Å inwards.", "At a charge of 0 and −1 a carrier has a wide orbital, which in so small a cell gains up to 0.11 eV too much by exchange with itself, so it may be bound that much less."], "on_the_method": {"known_error": "This sort of defect wasn't checked systematically, but donors' levels deeper than 0.1 eV were 0.3 eV from measured ones on average, and anion vacancies' 0.5 eV."}}, "run_times": {"this_property": ["Our DFT code, r²SCAN single point, 2 runs (8 atoms): 9 s (48 k-points) and 23 s (200 k-points) on 4 vCPUs (AMD EPYC).", "Our DFT code, r²SCAN single point with band energies (8 atoms, 135 k-points, bands at 172 k-points): 20 s on 16 vCPUs (AMD EPYC).", "Our DFT code, r²SCAN single point with band energies (8 atoms, 135 k-points, bands at 5 k-points): 14 s on 4 vCPUs (AMD EPYC).", "Our DFT code, HSE06 single point with band energies, 2 runs (8 atoms, 75 k-points): 95 s (bands at 1 k-point) and 2.4 min (bands at 5 k-points) on 16 vCPUs (AMD EPYC).", "Our DFT code, HSE06 single point (8 atoms, 75 k-points): 59 s on 16 vCPUs (AMD EPYC).", "Our DFT code, r²SCAN single point with band energies (8 atoms, 5×5×5 k-mesh, bands at 4 k-points): 13 s on 4 vCPUs (AMD EPYC 9R45).", "Our DFT code, r²SCAN DFPT permittivity and Born charges with their ground state (8 atoms, 50 k-points): 7.2 min on 4 vCPUs (AMD EPYC 9R45).", "Our DFT code, r²SCAN DFPT Γ-point phonons with their ground state (8 atoms, 50 k-points): 57 min on 4 vCPUs (Intel Xeon 6975P-C).", "pydefect, finite-size charge corrections, 14 runs: 2 to 4 s each on 4 vCPUs, summing to 30 s.", "Its runs, timed or not, include those on the perfect crystal, and the semilocal search for the defect's structures."]}}